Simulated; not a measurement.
{"formula": "Rh8Zn5B4", "space_group": "Cmmm", "property": "Seebeck coefficient against doping and temperature", "of": {"carriers": "holes"}, "method": {"name": "Boltzmann equation at a constant relaxation time, on r²SCAN's bands with spin–orbit coupling", "program": "The DFT code and BoltzTraP2 26.3.1", "known_error": "In our tests on six undoped semimetals at 300 K, it had the wrong sign in four, and missed the measured coefficients by 9 to 177 μV/K. In later tests with the DFT code on ScAs and WSi₂, whose bands overlap by over 1 eV, it had the right signs, and missed their small coefficients by up to 7 μV/K. Our only test on a doped crystal whose bands overlap by over 0.1 eV in r²SCAN was Cu₃SbSe₄, which is really a semiconductor, and there it missed measured coefficients by up to 340 μV/K. Our checks add no k-points between the lines that a note describes, so a value can occasionally be off by several times what they show, above all where many bands cross near an edge, as in a supercell."}, "notes": ["Each mass is that of one parabolic band with as many holes and the same conductivity or Seebeck coefficient. Those are of the holes alone, and count the undoped crystal's own among them.", "The values without an axis are for grains of all orientations side by side.", "While one sign of carrier conducts, the coefficient depends on how the relaxation time changes with energy, and not on its length. The second set of values has scattering in proportion to the density of states, which in doped crystals missed measurements by more, nearly always falling short, and sometimes had the wrong sign. Among undoped semimetals it had the measured sign in CoSi, NbP, NbAs, TaAs and ScAs, but on r²SCAN's bands not in Fe₂VAl.", "Doping only moves the Fermi level in the static crystal's bands, which is crude at 10²¹ per cm³. Phonon drag and polarons are left out, and whether the crystal can be so doped or so heated isn't calculated."], "caution": "Some of these results are doubtful; see the notes after them.", "structure": {"cell": {"a": 8.422, "b": 16.947, "c": 2.838}, "sites": [["Rh", "4e", 0.25, 0.25, 0], ["Rh", "4i", 0, 0.1219, 0], ["Rh", "8p", 0.1736, 0.4072, 0], ["Zn", "2c", 0.5, 0, 0.5], ["Zn", "4h", 0.1466, 0, 0.5], ["Zn", "4j", 0, 0.304, 0.5], ["B", "8q", 0.1879, 0.155, 0.5]], "relaxed_in": "r²SCAN", "starting_structure": "a calculated one from the Materials Project"}, "values": {"net_doping_per_cm3": [1e+18, 1e+19, 1e+20, 1e+21], "seebeck_coefficient_microvolt_per_K": {"300 K": [3, 3, 3, 2], "600 K": [7, 7, 7, 6], "900 K": [9, 9, 9, 7]}, "seebeck_coefficient_with_scattering_by_density_of_states_microvolt_per_K": {"300 K": [0, 0, -1, 0], "600 K": [5, 5, 4, 1], "900 K": [4, 4, 4, 0]}, "seebeck_coefficient_by_axis_microvolt_per_K": {"a": {"300 K": [0, 0, 0, 0], "600 K": [0, 0, 0, -1], "900 K": [-2, -2, -2, -4]}, "b": {"300 K": [-2, -2, -2, -5], "600 K": [-2, -2, -2, -6], "900 K": [-7, -7, -7, -9]}, "c": {"300 K": [6, 6, 6, 6], "600 K": [14, 14, 14, 13], "900 K": [21, 21, 21, 18]}}, "conductivity_over_relaxation_time_1e18_per_ohm_m_s": {"300 K": [310, 310, 310, 310], "600 K": [300, 300, 310, 310], "900 K": [300, 300, 300, 310]}, "conductivity_over_relaxation_time_by_axis_1e18_per_ohm_m_s": {"a": {"300 K": [280, 280, 280, 280], "600 K": [280, 280, 280, 280], "900 K": [280, 280, 280, 280]}, "b": {"300 K": [160, 160, 160, 160], "600 K": [160, 160, 160, 160], "900 K": [160, 160, 160, 150]}, "c": {"300 K": [480, 480, 480, 500], "600 K": [480, 480, 480, 500], "900 K": [470, 470, 480, 500]}}, "undoped_seebeck_coefficient_microvolt_per_K": {"300 K": 3, "600 K": 7, "900 K": 9}, "undoped_seebeck_coefficient_with_scattering_by_density_of_states_microvolt_per_K": {"300 K": 0, "600 K": 5, "900 K": 4}, "undoped_seebeck_coefficient_by_axis_microvolt_per_K": {"a": {"300 K": 0, "600 K": 0, "900 K": -2}, "b": {"300 K": -1, "600 K": -2, "900 K": -7}, "c": {"300 K": 6, "600 K": 14, "900 K": 21}}, "undoped_conductivity_over_relaxation_time_1e18_per_ohm_m_s": {"300 K": 310, "600 K": 300, "900 K": 300}, "undoped_conductivity_over_relaxation_time_by_axis_1e18_per_ohm_m_s": {"a": {"300 K": 280, "600 K": 280, "900 K": 280}, "b": {"300 K": 160, "600 K": 160, "900 K": 160}, "c": {"300 K": 480, "600 K": 480, "900 K": 470}}, "undoped_carriers_of_each_sign_per_cm3": {"300 K": 5.8e+21, "600 K": 5.8e+21, "900 K": 5.8e+21}, "fermi_level_below_the_valence_band_top_eV": {"300 K": [0.91, 0.91, 0.91, 0.96], "600 K": [0.91, 0.91, 0.91, 0.96], "900 K": [0.91, 0.91, 0.91, 0.96]}, "conductivity_mass_in_electron_masses": {"300 K": [0.85, 0.85, 0.85, 0.89], "600 K": [0.86, 0.86, 0.86, 0.9], "900 K": [0.88, 0.88, 0.88, 0.91]}, "seebeck_mass_in_electron_masses": {"300 K": [1.1, 1.1, 1.1, 1.0], "600 K": [1.1, 1.1, 1.1, 1.0], "900 K": [1.1, 1.1, 1.1, 0.99]}, "highest_power_factor_over_relaxation_time_1e10_W_per_m_K2_s": {"300 K": null, "600 K": 1.5, "900 K": 2.5}, "doping_at_that_power_factor_per_cm3": {"300 K": null, "600 K": 1e+17, "900 K": 1e+17}, "seebeck_coefficient_at_that_power_factor_microvolt_per_K": {"300 K": null, "600 K": 7, "900 K": 9}, "overlap_of_these_bands_eV": 1.84}, "ground_state": {"method": "r²SCAN", "program": "dft", "energy_above_hull_meV_per_atom": 5, "magnetic_order": "none"}, "notes_on_the_results": {"notes": ["The undoped crystal's own electrons and holes change the coefficient by 10 μV/K or more up to 10²¹ per cm³ at 300 K, up to 10²¹ at 600 K and up to 10²¹ at 900 K, and the second set's often at heavier doping and lower temperature too. Those values hang on the overlap, and on giving electrons and holes the same relaxation time. r²SCAN can close a real gap.", "The bands have an overlap of 1.84 eV, against an overlap of 1.86 eV without spin–orbit coupling. A narrow gap or an overlap can change much with the method, and these results with it.", "Within 0.3 eV of their top, the valence bands have maxima at a point near k = (0.5, 0, 0.35) (4 valleys) and at the zone-boundary point k = (0, 0, 0.5) (one valley, 0.06 eV lower). Here k is in the reciprocal axes of the conventional cell. Valleys with a barrier of under 15 meV between them count as one. Where two bands cross, the interpolation can make the crossing look like a valley.", "The sums count the calculated bands' states within 1.2 eV of the band edges, with BoltzTraP2's limit on the Fermi function's argument (fd._FD_XMAX) set to 60. For the second set, our script finds the mean squared velocity at each energy in bins of 0.005 meV, on up to eight randomly shifted k-meshes.", "BoltzTraP2 interpolated the bands from 2,212 k-points that symmetry leaves distinct, and misses further points in and around the overlap by about 3 meV. The crystal's lattice planes lie up to 8.5 Å apart, so each k-point near a band edge was put on a line of 12 across the zone, at right angles to those planes. As a check, the sums were repeated with lines of half as many, and with a Fourier series that is smoother from one line to the next, and on a coarser mesh of the interpolated bands, each time with other random shifts. That changes the given tables of Seebeck coefficients and conductivities by 2% or less, with a coefficient's size taken as at least 86 μV/K and at most 500. Any that it changes by over 5%, or doesn't give, is null, as is an axis's coefficient wherever its conductivity is. So is any mass or power factor that rests on one, or itself changes by over 10%, or whose best doping isn't settled.", "If the real crystal has a gap, even HSE06 may leave it too narrow or closed, since the structure was relaxed without one, which can move the bonds that set it.", "The undoped values hang on the overlap, and the coefficient above all on the assumption that electrons and holes have the same relaxation time.", "The highest power factor is sought among the dopings of 10¹⁷ to 10²¹ per cm³ that give the coefficient the carriers' own sign, and leave the Fermi level within 0.5 eV of the overlap. At 600 and 900 K it is still rising at one of those limits. At 600 and 900 K its coefficient is under 100 μV/K in size, so the carriers' own conduction of heat would leave a poor thermoelectric."]}, "run_times": {"this_property": ["r²SCAN+SOC single point with band energies, 7 runs (17 atoms, 264 k-points): from 34 s (bands at 48 k-points) to 76 s (bands at 133 k-points) on 16 vCPUs (AMD EPYC), summing to 6.7 min.", "r²SCAN+SOC single point with band energies, 8 runs (17 atoms, 264 k-points): from 78 s (bands at 175 k-points) to 6.5 min (bands at 174 k-points) on 16 vCPUs (Intel Xeon), summing to 22 min.", "BoltzTraP2, band interpolation and Boltzmann transport, 4 runs (17 atoms, 24 bands): from 1.8 min to 4.2 min (both of those: 2,212 irreducible k-points) on 4 vCPUs (Intel Xeon), summing to 12 min.", "BoltzTraP2, band interpolation and search for valleys (17 atoms, 24 bands, 820 irreducible k-points): 21 s on 4 vCPUs (Intel Xeon).", "Together these used 8.4 vCPU-hours."]}}